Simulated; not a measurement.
{"material": "NbC", "structure_type": "space group Fm-3m", "space_group": "Fm-3m (225)", "method": "Plane-wave PAW DFT, on a perfect, fully ordered crystal. r²SCAN, PBEsol and RPBE each relaxed it at 0 K within its space group, and searched its primitive cell for a lower electronic or magnetic state. Each keeps its own lattice. The main method is r²SCAN, whose lattice and moments any further method takes, with no such search. Spin–orbit coupling is left out unless it's named. The linearised Boltzmann equation was solved with harmonic phonons and their couplings from density-functional perturbation theory. It leaves out thermal expansion, anharmonicity, defects, and scattering by other electrons or by spins. A mean resistivity is that of the mean conductivity. A mean free path is the Fermi surface's ρλ over the resistivity, unless it's weighted by the current.", "lab_check": "This method missed its lab check. At room temperature the main method differed from the measured phonon-limited resistivities of 10 compounds by a factor of 1.6 on average (7 too low). Studies of one compound can differ by 70%. It differed from 16 less certain values, most of which include defects' resistance, by a factor of 1.9 on average (15 too low).", "conventional_cell_by_method": {"r²SCAN": {"a_A": 4.4818}, "PBEsol": {"a_A": 4.4497}, "RPBE": {"a_A": 4.5039}}, "primitive_cell_in_r²SCAN": {"vectors_A": [[0.0, 2.2409, 2.2409], [2.2409, 0.0, 2.2409], [2.2409, 2.2409, 0.0]], "fractional_sites": [["Nb", 0.0, 0.0, 0.0], ["C", 0.5, 0.5, 0.5]]}, "doubts": ["Some of these results are doubtful; see the notes after them."], "by_method": {"r²SCAN": {"resistivity_uohm_cm": {"295 K": 24.6, "373 K": 32.2, "673 K": 59.1}, "at_295_K": {"mean_free_path_nm": 2.92, "current_weighted_mean_free_path_nm": 3.05}, "on_the_0_K_Fermi_surface": {"electron_phonon_coupling": 1.05, "transport_coupling": 1.44, "log_mean_phonon_meV": 23.8, "squared_plasma_energy_eV2": 58.7}}, "PBEsol": {"resistivity_uohm_cm": {"295 K": 17.9, "373 K": 23.8, "673 K": 45.2}, "at_295_K": {"mean_free_path_nm": 3.95, "current_weighted_mean_free_path_nm": 4.13}, "on_the_0_K_Fermi_surface": {"electron_phonon_coupling": 0.812, "transport_coupling": 1.06, "log_mean_phonon_meV": 28.3, "squared_plasma_energy_eV2": 57.5}}, "RPBE": {"resistivity_uohm_cm": {"295 K": 22.5, "373 K": 29.6, "673 K": 55.0}, "at_295_K": {"mean_free_path_nm": 3.22, "current_weighted_mean_free_path_nm": 3.36}, "on_the_0_K_Fermi_surface": {"electron_phonon_coupling": 0.922, "transport_coupling": 1.23, "log_mean_phonon_meV": 24.9, "squared_plasma_energy_eV2": 54.2}}, "r²SCAN with spin–orbit coupling": {"resistivity_uohm_cm": {"295 K": 24.7, "373 K": 32.2, "673 K": 59.2}, "at_295_K": {"mean_free_path_nm": 2.91, "current_weighted_mean_free_path_nm": 3.04}, "on_the_0_K_Fermi_surface": {"electron_phonon_coupling": 1.05, "transport_coupling": 1.45, "log_mean_phonon_meV": 23.8, "squared_plasma_energy_eV2": 58.7}}}, "mean_resistivity_at_295_K": {"range_across_methods_as_percent_of_their_mean": 30.0, "over_copper's_in_the_same_functional": {"r²SCAN": 14.8, "PBEsol": 11.0, "RPBE": 12.1, "r²SCAN with spin–orbit coupling": 14.9}}, "convergence_in_r²SCAN_at_295_K": {"meshes": {"electrons": [25, 25, 25], "phonons": [5, 5, 5], "scattering": [24, 24, 24]}, "compared_with": {"electrons": [35, 35, 35], "phonons": [7, 7, 7], "scattering": [34, 34, 34]}, "largest_change_of_the_resistivity_along_an_axis_percent": 0.0}, "notes_on_the_results": {"doubts": ["By 673 K its mean free path is as short as 1.2 nm, or a few atomic spacings, where the Boltzmann equation is unreliable."]}, "run_times": ["r²SCAN relaxation of the crystal, with a search for lower electronic states, in the DFT code (2 atoms): 13 s on 32 vCPUs (AMD EPYC).", "PBEsol relaxation of the crystal, with a search for lower electronic states, in the DFT code (2 atoms): 12 s on 32 vCPUs (AMD EPYC).", "RPBE relaxation of the crystal, with a search for lower electronic states, in the DFT code (2 atoms): 28 s on 32 vCPUs (Intel Xeon).", "r²SCAN phonons and phonon-limited resistivity, in the DFT code, 2 runs (2 atoms): 207 to 283 s each on 32 vCPUs (AMD EPYC 9755, Intel Xeon).", "PBEsol phonons and phonon-limited resistivity, in the DFT code, 2 runs (2 atoms): 92 to 251 s each on 32 vCPUs (AMD EPYC, AMD EPYC 9755).", "RPBE phonons and phonon-limited resistivity, in the DFT code, 2 runs (2 atoms): 236 to 263 s each on 32 vCPUs (AMD EPYC 9755).", "r²SCAN with spin–orbit coupling phonons and phonon-limited resistivity, in the DFT code, 2 runs (2 atoms): 795 to 868 s each on 32 vCPUs (AMD EPYC 9755).", "r²SCAN phonons and phonon-limited resistivity, in the DFT code (2 atoms): 91 s on one H100."]}